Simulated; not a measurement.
{"material": "amorphous Zn₃₉Sn₃₇In₂₄ oxide", "family": "amorphous oxide semiconductors", "design": {"base": "Zn", "second": "Sn", "second_percent": 37, "third": "In", "third_percent": 24, "fourth": null, "fourth_percent": 0}, "nominal_atomic_percent": {"In": 9.64, "O": 59.84, "Sn": 14.86, "Zn": 15.66}, "method": "One cell of this glass, which learned potentials quenched from the melt and DFT then relaxed. One cell's values scatter about the glass's. Springs kept the hot anions from pairing. So fast a quench leaves more disorder than a real glass has, and the composition may really crystallise or unmix. VASP then calculated the cells in r²SCAN+rVV10 at one k-point, without spin. A cell counts as relaxed if no force is over 0.15 eV/Å. A learned potential proposes how the ions follow a strain or a field, and directions in which it slides are pinned. That can leave one cell's modulus a fifth too high. The moduli are Voigt's averages, an upper bound. Neighbours are counted within 1.32 times the cation's usual distance to its three nearest anions, and their means are over the cations. The mean bond length averages each kind of bond's median. The formation energy is from the elements' crystals and molecules, whose runs had their own cutoff and k-meshes, with no correction. The electrons' responses are plain r²SCAN's. ε∞ is from our DFT code, by perturbation theory on a 3×3×3 mesh, with the cells as VASP had relaxed them. The ions' part of κ is VASP's, with Born charges from a finite field at one k-point. The spectrum is VASP's, of independent electrons on a 3×3×3 mesh, with the empty bands raised by HSE06's shift. Tauc's line is fitted where α is 30,000 to 200,000 per cm, and no gap is given where it ends well below the cells' lowest transitions. The index is at 633 nm, from our DFT code's ε∞, with that spectrum's dispersion.", "check_against_measurements": {"summary": "Against measurements on dense films and bulk glasses of oxides and oxynitrides, this method's mean error, and its root-mean-square error in a change, were: density 1% low and 5% (45 cases); Young's modulus 18% low and 21% (29 cases); index 1% high and 3% (34 cases); dielectric constant κ 3% low and 37% (76 cases); Tauc gap 13% low and 23% (31 cases, and 1 with no value). Over amorphous materials of all sorts, they were 1% high and 2% for 50 bond lengths, and 1% high and 13% for 53 coordination numbers. No formation energy or thermal conductivity was compared. Those cases had ε∞ from VASP's finite field at one k-point, so the index and κ with our DFT code's ε∞ haven't been compared with measurements.", "properties": {"density": {"bar": "met", "least_change_taken_as_resolved": "12%"}, "Young's modulus": {"bar": "missed, with an error in a change of 21% (23% among films), against a bar of 11% and 64% for predicting no change", "least_change_taken_as_resolved": "26%"}, "refractive index": {"bar": "missed, with an error in a change of 4.1% among films, against a bar of 3.5% and 19% for predicting no change", "least_change_taken_as_resolved": "7%"}, "dielectric constant κ": {"bar": "missed, with an error in a change of 37% (45% among films), against a bar of 15% and 90% for predicting no change", "least_change_taken_as_resolved": "57%"}, "mean bond length": {"bar": "missed, with an error in a change of 2.7% among films, against a bar of 2% and 22% for predicting no change", "least_change_taken_as_resolved": "4%"}, "mean coordination number": {"bar": "missed, with an error in a change of 13% (15% among films), against a bar of 10% and 69% for predicting no change", "least_change_taken_as_resolved": "17%"}}}, "atoms_in_the_cell": {"In": 10, "O": 61, "Sn": 15, "Zn": 16}, "density_g_per_cm3": 6.203, "mean_coordination": 5.073, "mean_bond_length_angstrom": 2.06, "formation_energy_ev_per_atom": -1.658, "static_dielectric_constant": 14.997, "refractive_index": 2.156, "electronic_dielectric_constant": 4.349, "hse06_gap_between_levels_at_gamma_ev": 1.939, "failures": ["It gave no elastic constants. They came out unstable, which this method's noise can cause."], "structure_from_the_learned_potential": {"cubic_cell_side_angstrom": 11.024, "positions_angstrom": {"In": [[8.195, 9.278, 2.078], [4.618, 3.717, 2.24], [4.923, 11.012, 0.91], [2.642, 8.957, 10.272], [10.398, 2.402, 8.448], [4.949, 8.967, 3.92], [5.552, 5.399, 4.914], [2.521, 5.246, 0.394], [8.785, 8.86, 8.985], [7.756, 8.882, 5.551]], "O": [[8.203, 5.261, 3.272], [1.953, 1.403, 2.49], [7.388, 10.445, 7.043], [1.873, 7.461, 8.892], [4.675, 3.354, 4.395], [8.298, 2.426, 8.774], [5.668, 2.092, 6.482], [9.46, 7.582, 1.931], [10.882, 8.484, 6.643], [2.662, 1.351, 5.421], [9.15, 2.198, 0.787], [3.747, 3.531, 0.292], [3.445, 7.21, 0.456], [5.977, 7.277, 5.903], [0.536, 6.042, 0.363], [2.362, 10.084, 8.546], [1.456, 9.172, 1.01], [10.062, 10.315, 1.557], [10.711, 5.591, 7.599], [4.677, 9.426, 10.588], [6.948, 7.972, 9.453], [9.277, 7.594, 4.751], [6.93, 9.043, 3.727], [4.921, 10.898, 4.857], [2.211, 4.953, 9.267], [7.704, 2.138, 3.615], [8.912, 10.705, 9.739], [1.052, 10.537, 4.318], [10.684, 0.47, 7.102], [3.501, 7.578, 3.775], [5.837, 5.681, 11.009], [7.591, 5.211, 8.172], [0.701, 7.383, 3.71], [3.348, 0.914, 10.605], [10.363, 7.847, 9.795], [8.757, 2.43, 6.231], [0.816, 2.844, 6.991], [8.3, 7.785, 7.261], [6.735, 7.789, 1.329], [9.276, 10.25, 4.79], [6.596, 3.677, 1.318], [6.008, 1.36, 10.585], [4.333, 4.809, 6.703], [10.506, 4.118, 9.704], [3.813, 10.019, 2.443], [3.363, 2.193, 8.112], [7.106, 10.907, 1.386], [4.712, 6.971, 8.679], [5.231, 1.604, 2.344], [5.836, 3.58, 8.917], [2.028, 4.025, 4.864], [10.593, 4.531, 2.571], [2.674, 4.787, 2.5], [5.444, 5.608, 2.883], [0.986, 3.322, 0.967], [0.489, 1.274, 9.957], [2.043, 6.357, 6.27], [8.542, 5.224, 0.306], [10.117, 5.047, 5.087], [7.219, 4.393, 5.606], [10.768, 2.363, 4.145]], "Sn": [[0.301, 6.034, 9.374], [6.547, 6.853, 7.807], [5.431, 7.593, 10.778], [7.069, 5.74, 1.661], [0.661, 1.316, 5.614], [7.155, 3.331, 7.333], [4.481, 2.474, 9.796], [10.861, 8.984, 4.755], [9.98, 6.288, 3.38], [3.125, 6.073, 7.878], [7.309, 1.864, 1.629], [1.248, 3.356, 3.043], [8.83, 3.569, 4.531], [3.624, 2.974, 6.155], [10.136, 4.041, 0.615]], "Zn": [[0.745, 10.757, 2.306], [10.858, 8.05, 0.691], [1.885, 1.772, 0.432], [5.856, 1.729, 4.305], [2.373, 6.129, 4.351], [9.751, 6.701, 6.49], [3.222, 0.409, 3.745], [0.725, 4.668, 6.242], [2.056, 0.888, 8.81], [7.507, 0.869, 9.577], [5.771, 0.169, 6.518], [7.162, 4.574, 10.038], [1.215, 8.93, 7.712], [8.894, 0.473, 6.28], [10.074, 0.494, 0.053], [2.744, 8.218, 2.142]]}}, "structure_relaxed_by_dft": {"cubic_cell_side_angstrom": 10.984, "positions_angstrom": {"In": [[8.165, 9.236, 2.065], [4.594, 3.671, 2.247], [4.912, 10.957, 0.91], [2.64, 8.969, 10.203], [10.362, 2.396, 8.435], [4.923, 8.907, 3.966], [5.512, 5.392, 4.891], [2.523, 5.235, 0.397], [8.764, 8.846, 8.922], [7.714, 8.889, 5.532]], "O": [[8.171, 5.223, 3.242], [1.968, 1.406, 2.487], [7.353, 10.408, 7.097], [1.862, 7.443, 8.866], [4.672, 3.325, 4.391], [8.261, 2.436, 8.767], [5.661, 2.07, 6.479], [9.411, 7.541, 1.888], [10.824, 8.455, 6.598], [2.656, 1.343, 5.394], [9.13, 2.19, 0.807], [3.719, 3.491, 0.302], [3.43, 7.2, 0.439], [5.926, 7.286, 5.87], [0.536, 6.022, 0.383], [2.417, 10.041, 8.426], [1.467, 9.177, 0.984], [10.032, 10.27, 1.597], [10.666, 5.573, 7.578], [4.678, 9.406, 10.514], [6.942, 7.939, 9.419], [9.215, 7.597, 4.689], [6.897, 9.065, 3.707], [4.913, 10.822, 4.915], [2.204, 4.92, 9.237], [7.678, 2.123, 3.613], [8.902, 10.673, 9.71], [1.045, 10.507, 4.303], [10.666, 0.456, 7.107], [3.5, 7.511, 3.756], [5.798, 5.65, 10.949], [7.574, 5.197, 8.135], [0.694, 7.37, 3.669], [3.328, 0.872, 10.551], [10.309, 7.816, 9.764], [8.737, 2.441, 6.224], [0.808, 2.834, 6.967], [8.27, 7.756, 7.209], [6.69, 7.758, 1.337], [9.23, 10.259, 4.801], [6.561, 3.642, 1.295], [5.977, 1.346, 10.533], [4.317, 4.803, 6.685], [10.459, 4.108, 9.674], [3.822, 9.962, 2.449], [3.343, 2.189, 8.07], [7.097, 10.857, 1.343], [4.695, 6.966, 8.63], [5.207, 1.565, 2.366], [5.793, 3.584, 8.877], [2.03, 4.01, 4.853], [10.561, 4.517, 2.573], [2.662, 4.772, 2.495], [5.41, 5.571, 2.864], [0.976, 3.301, 0.963], [0.494, 1.262, 9.922], [2.036, 6.376, 6.246], [8.506, 5.203, 0.306], [10.077, 5.052, 5.074], [7.183, 4.386, 5.578], [10.716, 2.359, 4.129]], "Sn": [[0.29, 6.023, 9.351], [6.528, 6.831, 7.769], [5.414, 7.57, 10.727], [7.024, 5.71, 1.642], [0.653, 1.301, 5.591], [7.127, 3.327, 7.309], [4.455, 2.453, 9.755], [10.798, 8.971, 4.712], [9.937, 6.275, 3.348], [3.107, 6.055, 7.855], [7.291, 1.843, 1.633], [1.247, 3.338, 3.033], [8.8, 3.562, 4.511], [3.61, 2.965, 6.132], [10.097, 4.028, 0.623]], "Zn": [[0.785, 10.723, 2.282], [10.833, 8.045, 0.686], [1.893, 1.77, 0.416], [5.858, 1.678, 4.338], [2.334, 6.104, 4.318], [9.708, 6.667, 6.441], [3.255, 0.417, 3.729], [0.726, 4.664, 6.23], [2.03, 0.867, 8.737], [7.475, 0.848, 9.525], [5.686, 0.146, 6.62], [7.15, 4.523, 10.002], [1.25, 8.878, 7.615], [8.85, 0.486, 6.317], [10.051, 0.479, 0.074], [2.76, 8.186, 2.116]]}}, "run_times": ["r²SCAN response to a field in our DFT code, 4 runs (102 atoms): 28 to 41 s each on one H100."]}